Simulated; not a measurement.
{"formula": "Sc4Nb2Ga3N3", "space_group": "C2/c", "property": "Bader charges", "method": {"name": "r²SCAN, with Bader's analysis of the density", "program": "our DFT code", "known_error": "In our tests on over 100 crystals, our DFT code's and VASP's mean charges of an element differed by 0.01 e in the median, and by about 0.3 e at most, in perchlorates, where our DFT code's match a calculation with all the electrons."}, "notes": ["A Bader charge is not an oxidation state: in a salt it's usually smaller, and in an alloy it also counts how the atoms share the space.", "Our own script averages the atoms' charges, and gives any maximum of the density on a bond between two like atoms of a non-metal or metalloid to those atoms.", "Electrons between the atoms, as in an electride, count as an atom's unless the density has a maximum there."], "structure": {"cell": {"a": 9.592, "b": 5.572, "c": 13.912, "beta": 103.09}, "sites": [["Sc", "8f", 0.1136, 0.079, 0.0921], ["Sc", "8f", 0.2179, 0.086, 0.4079], ["Nb", "8f", 0.0575, 0.417, 0.9221], ["Ga", "4e", 0, 0.8677, 0.25], ["Ga", "8f", 0.143, 0.4378, 0.2494], ["N", "4c", 0.25, 0.25, 0], ["N", "8f", 0.0854, 0.2432, 0.4999]], "relaxed_in": "r²SCAN", "starting_structure": "a calculated one from the Open Quantum Materials Database"}, "values": {"mean_charges_e": {"Sc": 1.61, "Nb": 1.18, "Ga": -1.06, "N": -1.88}, "mean_basin_volumes_Å3": {"Sc": 10.4, "Nb": 14.9, "Ga": 24.0, "N": 12.5}}, "ground_state": {"method": "r²SCAN", "program": "our DFT code", "energy_above_hull_meV_per_atom": 123, "magnetic_order": "none"}, "run_times": {"this_property": ["Our DFT code, r²SCAN single point with Bader charges (24 atoms, 243 k-points): 59 s on 16 vCPUs (Intel Xeon)."]}}